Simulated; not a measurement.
{"formula": "HfZrO4", "space_group": "Cmmm", "property": "core-level shift in X-ray photoemission", "of": {"line": "Zr 3d", "reference": "zirconium, in space group 194"}, "method": {"name": "r²SCAN without spin–orbit coupling, with a core electron taken out of one atom in a supercell of 48 atoms, and the valence electrons relaxed (ΔSCF). Our own script subtracts the reference crystal's result", "program": "VASP 6.6.1, with our DFT code and pydefect 0.10.1 for a charged supercell's images", "known_error": "In our tests on 16 lines of oxides with a gap, 11 shifts were 0.4 to 1.5 eV above the measured ones, by 1.1 on average, and the others, which were Ti's and those of the narrow-gap Bi₂O₂Se, were up to 0.8 below them."}, "notes": ["The hole leaves the supercell charged. The screening part includes a correction of +0.54 eV for its periodic images, with the electrons' permittivity of 4.3 to 4.9 that our DFT code gives in r²SCAN.", "Counted from the valence band's top, as the known error's measurements of such crystals are too, a shift tells as much of that top as of the atom's charge. Counted from the Fermi level, as most spectra are, the line would lie higher by up to that top's real distance from the conduction band. The top is r²SCAN's, whose error differs between kinds of state, so a small shift between two crystals with unlike tops may be the functional's.", "A positive shift is a higher binding energy than the reference's. The initial-state part is from the level's depth in the ground state, and the screening part is positive where the hole is screened less well than in the reference. Satellites, vibrations and surfaces are left out.", "The level's depth is from the crystal's own cell, and the screening part from two runs of the supercell with the same settings, with the hole and without. There the hole's atom is a species of its own, and the others may have softer PAW files.", "The reference was calculated at its measured structure.", "The remaining notes are on the crystal's structure and ground state.", "The gap in r²SCAN is typically 20 to 30% too narrow, by our tests."], "caution": "The crystal's structure or ground state is in some doubt; see the notes after the results.", "values": {"binding_energy_from_the_valence_band_top_eV": 179.81, "binding_energy_shift_eV": 1.01, "initial_state_part_eV": -1.23, "screening_part_eV": 2.24, "counted_from": "the valence band's top", "reference_counted_from": "the Fermi level"}, "structure": {"cell": {"a": 6.856, "b": 6.871, "c": 3.238}, "sites": [["Hf", "2a", 0, 0, 0], ["Zr", "2c", 0.5, 0, 0.5], ["O", "4g", 0.3043, 0, 0], ["O", "4j", 0, 0.1935, 0.5]], "relaxed_in": "r²SCAN", "starting_structure": "a calculated one from the Materials Project"}, "ground_state": {"method": "r²SCAN", "program": "our DFT code", "energy_above_hull_meV_per_atom": 52, "magnetic_order": "none"}, "notes_on_the_results": {"notes": ["The remaining notes are on the crystal's structure and ground state.", "Another structure of this formula, one from the Materials Project in space group I4_1md, lies 15 meV per atom below the crystal."]}, "run_times": {"this_property": ["Our DFT code, r²SCAN DFPT permittivity and Born charges with their ground state (6 atoms, 128 k-points, 128-point k-mesh for the density and further k-points of its own for the field's response): 17 s on 4 vCPUs (AMD EPYC).", "pydefect, image-charge correction: 1 s on 4 vCPUs (AMD EPYC).", "Its runs, timed or not, include those on its reference."]}}